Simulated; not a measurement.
{"formula": "AgSbF6", "space_group": "Ia-3", "property": "Bader charges", "method": {"name": "r²SCAN, with Bader's analysis of the density", "program": "our DFT code", "known_error": "In our tests on over 100 crystals, our DFT code's and VASP's mean charges of an element differed by 0.01 e in the median, and by about 0.3 e at most, in perchlorates, where our DFT code's match a calculation with all the electrons."}, "notes": ["A Bader charge is not an oxidation state: in a salt it's usually smaller, and in an alloy it also counts how the atoms share the space.", "Our own script averages the atoms' charges, and gives any maximum of the density on a bond between two like atoms of a non-metal or metalloid to those atoms.", "The values leave out spin–orbit coupling.", "The remaining notes are on the crystal's structure and ground state.", "r²SCAN puts Cu's and Ag's filled d levels too high, so such a compound's gap is typically 1 to 2 eV too narrow, and can close.", "With spin–orbit coupling a gap in r²SCAN is usually too narrow, so it needn't be nearer the real one than the gap without."], "caution": "The crystal's structure or ground state is in some doubt; see the notes after the results.", "values": {"mean_charges_e": {"Ag": 0.89, "Sb": 3.4, "F": -0.71}, "mean_basin_volumes_Å3": {"Ag": 20.5, "Sb": 8.2, "F": 14.3}}, "structure": {"cell": {"a": 9.72}, "sites": [["Ag", "8a", 0, 0, 0], ["Sb", "8b", 0.25, 0.25, 0.25], ["F", "48e", 0.1039, 0.1361, 0.3118]], "relaxed_in": "r²SCAN", "starting_structure": "a measured one from the Crystallography Open Database"}, "ground_state": {"method": "r²SCAN", "program": "our DFT code", "energy_above_hull_meV_per_atom": 0, "magnetic_order": "none"}, "notes_on_the_results": {"notes": ["The remaining notes are on the crystal's structure and ground state.", "Learned potentials relaxed some other structures of this formula and put them higher, and DFT didn't calculate them, so one may still be lower.", "The ground state's band edges weren't searched for again with spin–orbit coupling, so its gap with that may be too wide."]}, "run_times": {"this_property": ["Our DFT code, r²SCAN single point with Bader charges (32 atoms, 5×5×5 k-mesh): 11 s on 16 vCPUs (AMD EPYC)."]}}